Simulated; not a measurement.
{"formula": "CdMoTeO6", "space_group": "P-42_1m", "property": "spin–orbit splittings at the band edges", "method": {"name": "r²SCAN with spin–orbit coupling", "program": "dft", "known_error": "In our tests on 11 semiconductors with no atom heavier than tellurium, r²SCAN's split-off energies were typically 5% under the measured ones (in Carrier and Wei, arXiv:cond-mat/0403409), while its gaps are usually too narrow, and its spin splittings have had only one test against measurement (Sakano et al., arXiv:1205.3005)."}, "notes": ["The bands, and so the gap, were made self-consistent with spin–orbit coupling, with no atom moved.", "Coordinates of k are in the reciprocal axes of the conventional cell.", "The remaining notes are on the crystal's structure and ground state.", "In a wide-gap oxide of Ti, V, Nb, Ta, Mo or W, the gap in r²SCAN+rVV10 is typically 0 to 15% below the measured edge of absorption, by our tests."], "structure": {"cell": {"a": 5.261, "c": 8.991}, "sites": [["Cd", "2a", 0, 0, 0], ["Mo", "2c", 0, 0.5, 0.3155], ["Te", "2c", 0, 0.5, 0.7383], ["O", "4e", 0.1821, 0.6821, 0.4321], ["O", "4e", 0.2823, 0.7823, 0.7869], ["O", "4e", 0.306, 0.806, 0.1258]], "relaxed_in": "r²SCAN+rVV10", "starting_structure": "a measured one from the Crystallography Open Database"}, "values": {"r²SCAN_gap_without_the_coupling_eV": 3.47, "r²SCAN_gap_with_the_coupling_eV": 3.44, "valence_top_at": "near k = (0.38, 0.38, 0.5)", "conduction_bottom_at": "near k = (0.46, 0, 0.5)", "valence_spin_splitting_meV": 20, "conduction_spin_splitting_meV": 31, "conduction_spin_splitting_coefficient_α_eV_Å": 0.41}, "measured": ["Measured: band gap 3.59 eV (tetragonal)."], "ground_state": {"method": "r²SCAN+rVV10", "program": "dft", "energy_above_hull_meV_per_atom": 9, "magnetic_order": "none"}, "notes_on_the_results": {"notes": ["Without the coupling, neither edge is a threefold level that lies clear of the other bands, so no split-off energy is given.", "Spins at the valence edge: the band's two branches lie 20 meV apart. The edge is a valley away from the k-points at which time reversal makes them meet, so it has no linear coefficient.", "Spins at the conduction edge: the band's two branches lie 31 meV apart. The edge lies 0.050 Å⁻¹ from R, where time reversal makes them meet, and 8.8 meV lower than the band there. Near R they part by 2αk, with a linear coefficient α of 0.41 eV Å along [1 0 0] and next to nothing across it. The spins keep mostly to one axis, along [1 0 0]. Their component along it makes up 100% of their squared length, with each direction of k weighted by its splitting squared. The points that are equivalent to it, or nearly, have other axes, and over them all the share is 50%. Rashba's pattern makes up 0% of the spins' squared length, with the same weights."]}, "run_times": {"this_property": ["r²SCAN single point, 2 runs (18 atoms): 18 s (36 k-points) and 24 s (150 k-points) on 4 vCPUs (AMD EPYC).", "r²SCAN single point with band energies, 3 runs (18 atoms, 36 k-points): from 20 s (bands at 29 k-points) to 32 s (bands at 45 k-points) on 4 vCPUs (AMD EPYC), summing to 72 s.", "r²SCAN+SOC single point with band energies (18 atoms, 36 k-points, with a search for the band edges over many further k-points): 39 s on 16 vCPUs (AMD EPYC).", "Together these used 18 vCPU-minutes."]}}